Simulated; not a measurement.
{"formula": "Y3HfAs4", "space_group": "Cmmm", "property": "optical response and colour of a metal", "method": {"name": "r²SCAN", "program": "dft", "known_error": "In our tests on 21 metals, its reflectance near 633 nm missed the measured one by 4 percentage points in the median, but by 19 to 28 in copper, TiN and AuAl₂, and in an earlier test by 38 in VN."}, "notes": ["The spectrum is that of independent particles, without local fields or spin–orbit coupling. The free electrons' damping isn't calculated, but taken as 0.1 eV. The transitions between bands are smeared by 0.1 eV, and their lifetimes, which would smooth peaks and dips, are left out.", "A reflectance is a flat surface's at normal incidence, and the colour is that of its mirror reflection in daylight. They and ε are means over polarisations. The film is free-standing and has that mean ε, and the sunlight is AM1.5G. The sphere is far smaller than the wavelength, and a value for a range is a mean over photon energy.", "The lowest plasmon is taken as the first energy at which ε₁ rises through zero with an ε₂ under 2, or under 5 if that zero is sharp. The strongest peak of energy loss can lie far higher. Over 8 eV ε₁ often grazes zero, so the plasmon can be many eV wide, and another zero could have counted. Its energy hasn't been tested against measurement."], "values": {"unscreened_plasma_energy_of_free_electrons_eV": 3.97, "least_unscreened_plasma_energy_over_polarisations_eV": 3.91, "polarisation_of_plasmon_and_onset": "none, as they are those of the mean ε", "lowest_plasmon_eV": 17.07, "interband_onset_eV": null, "reflectance_percent": {"450 nm": 40, "550 nm": 38, "633 nm": 34, "650 nm": 34}, "permittivity_at_633_nm": {"ε1": 9.9, "ε2": 8.1}, "interband_ε2": {"0.5 eV": 2.2, "0.75 eV": 1.2, "1 eV": 2.3, "1.25 eV": 5.1, "1.5 eV": 6.2, "2 eV": 8.2, "3 eV": 11, "5 eV": 10}, "colour_CIELAB": {"L*": 67, "a*": -2, "b*": -3, "C*": 3}, "sunlight_absorbed_by_an_opaque_piece_percent": 61, "daylight_through_a_10_nm_film_percent": 38, "width_of_hyperbolic_range_eV": 0.0, "absorption_of_a_small_sphere_in_water_um2_per_um3": {"400 to 700 nm": 11, "700 to 1350 nm": 8.5}, "mean_interband_ε2_from_800_to_2500_nm": 3.4}, "structure": {"cell": {"a": 8.079, "b": 11.387, "c": 4.027}, "sites": [["Y", "2a", 0, 0, 0], ["Y", "4f", 0.25, 0.25, 0.5], ["Hf", "2b", 0.5, 0, 0], ["As", "4h", 0.2631, 0, 0.5], ["As", "4i", 0, 0.257, 0]], "relaxed_in": "r²SCAN", "starting_structure": "a calculated one from the Alexandria database"}, "ground_state": {"method": "r²SCAN", "program": "dft", "energy_above_hull_meV_per_atom": 12, "magnetic_order": "none"}, "notes_on_the_results": {"notes": ["The free electrons' plasma energy is 3.97 eV (3.9 along a, 4.0 along b and 4.0 along c). The mean ε₁ first rises through zero at 1.00 eV, but with an ε₂ of 3.9 that is too damped to count as a plasmon. With such a loss a zero counts only if its width is under a fifth of its energy, and this one's width is 0.21 eV, which depends on the assumed damping. The lowest zero that is sharp, or has little loss, is the plasmon at 17.07 eV. By axis, the lowest plasmons are: 0.98 eV along a, none under 8 eV (a zero at 1.01 eV is too damped) along b and 1.00 eV along c.", "Up to 8 eV, the mean ε₂ of the transitions between bands has local peaks of 12 at 2.8 eV and 11 at 4.5 eV. It is already over 1 at 0.3 eV, the lowest energy that is looked at, so no onset is given. A clear window, in which it stays under 1 just above the plasmon, is looked for only where the plasmon lies under 5 eV.", "Between 0.5 and 5 eV, a small sphere of it in water absorbs with its most prominent peak at 0.91 eV, where its cross-section for each volume is 27 μm² per μm³ and ε is −3.1 + 3.2i for the polarisation that absorbs most. By 5 eV that cross-section has risen further, to 45. The sphere's plasmon needs ε₁ near −3.5 and a small ε₂.", "From 5.81 eV to 6.01 eV, ε₁ is negative for one polarisation and positive for another, and that is the widest of several such stretches. But to count as hyperbolic it has to be larger in size than ε₂ in both, and no such range is 0.05 eV wide. Within that stretch it comes nearest at 5.95 eV, where ε is 0.46 + 9.0i along a, −0.19 + 8.8i along b and −0.40 + 9.1i along c."]}, "run_times": {"this_property": ["r²SCAN single point with independent-particle optics (8 atoms, 336 k-points, 168-point k-mesh for the optics, 134 bands, k·p interpolation between the k-points): 87 s on 4 vCPUs (AMD EPYC)."]}}